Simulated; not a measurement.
{"material": "MgS₀.₅₆₂₅Se₀.₄₃₇₅/GaAs₀.₅₆₂₅P₀.₄₃₇₅ on Ge(110)", "family": "junctions between semiconductors of different families", "design": {"substrate": "Ge", "face": "110", "first": "MgS0.5625Se0.4375", "second": "GaAs0.5625P0.4375"}, "junction": "MgS₀.₅₆₂₅Se₀.₄₃₇₅/GaAs₀.₅₆₂₅P₀.₄₃₇₅ on Ge(110)", "substrate": "Ge", "face": "110", "method": "VASP. Each layer is strained to the substrate's lattice and relaxed in r²SCAN+rVV10. Its band edges are HSE06's, plus the shift that spin–orbit coupling gives the valence edge in r²SCAN. A superlattice of the two, relaxed in r²SCAN, lines them up. An alloy's conduction edge is the centre of its lowest unfolded valley. Its valence edge comes from the centre of its cell's three top levels, split again by the standard three-band formula, with its parents' calculated splitting under this strain and the cell's own strength of spin–orbit coupling.", "check_against_measurements": {"summary": "Against 14 measured junctions between families, the barrier for holes missed by 0.38 eV on average and by up to 0.75. Ten have germanium or its tin alloy as one side, six of them from one laboratory, and all ten steps came out too large in size. Only two join a III–V to a II–VI, and both came out about 0.2 eV too small. The other two, with silicon and copper chloride, came out 0.6 eV too small, and silicon-rich layers were left out of these rules after that was seen. Ten were measured on (001), where the offset depends on the interface's make-up, and all were calculated on (110). Barriers for electrons missed by 0.34 on average, their changes were no better than predicting none, and the gaps weren't scored.", "properties": {"barrier for holes": {"bar": "missed, with values 0.38 eV off on average against a bar of 0.34, though its error in a change is 0.17 where predicting no change has 0.49", "least_change_taken_as_resolved": "0.65 eV"}}, "failed": {"barrier for electrons": "an error in a change of 0.34 eV, against a bar of 0.17 and 0.33 for predicting no change"}}, "limits": "The atoms are at rest and the interfaces abrupt. Each layer is taken as coherent and uniform, whether or not it could be grown so. This method's gaps are mostly too small, by up to about 0.3 eV in cubic III–V compounds, 0.5 in cubic II–VI ones and 0.9 in ZnO, so it can close a narrow gap that is really open. Real interfaces between families mix and dope each other, which is left out. Against the centre of the top levels in cells of 256 atoms, in r²SCAN without spin–orbit coupling, an alloy's valence edge was mostly within 0.04 eV, but up to 0.12 too low in alloys of very unlike anions, whose highest, partly localised level lay up to 0.18 above it. The small cell also mixes the valleys, so the conduction edge can lie 0.3 eV above the cell's lowest level, and is then uncertain by about 0.1.", "definition": "A barrier is the step in energy that a carrier meets in passing from the first layer into the second, as the mean of the superlattice's two interfaces. For electrons it is the second layer's conduction edge less the first's, and for holes the first layer's valence edge less the second's.", "barriers_eV": {"HSE06": {"electrons": -0.307, "holes": -2.0}, "HSE06 with spin–orbit coupling": {"electrons": -0.307, "holes": -1.987}}, "alignment_as_calculated": "of type I, with both carriers in the second layer, though its smaller barrier is near enough to zero for the method's error to change the type", "first_layer": {"material": "MgS0.5625Se0.4375", "cell": "one special quasirandom structure of 32 atoms", "unstrained_a_by_Vegards_law_A": 5.773, "mean_strain_in_plane_percent": -2.13, "strain_along_growth_axis_percent": 1.99, "mean_tensile_stress_in_plane_GPa": -1.9, "mean_bond_lengths_A": {"Mg–S": 2.441, "Mg–Se": 2.537}, "band_gap_eV": {"HSE06": 3.942, "HSE06 with spin–orbit coupling": 3.889}, "HSE06_valleys_above_conduction_edge_eV": {"Γ": [0.0], "X": [0.37, 0.37, 0.28], "Δ": [0.56, 0.56, 0.5], "L": [1.77, 1.77, 1.56, 1.56]}, "splitting_of_top_two_valence_bands_from_its_parents_under_this_strain_eV": 0.121, "small_cells_own_highest_level_above_the_valence_edge_eV": 0.059, "structure_before_relaxing": {"cell_A": [[7.99, 0.0, 0.0], [0.0, 11.3, 0.0], [0.0, 0.0, 8.27]], "symbols": ["Mg", "S", "Mg", "S", "Mg", "Se", "Mg", "S", "Mg", "S", "Mg", "S", "Mg", "Se", "Mg", "Se", "Mg", "S", "Mg", "S", "Mg", "S", "Mg", "Se", "Mg", "S", "Mg", "Se", "Mg", "Se", "Mg", "Se"], "positions_A": [[0.0, 0.0, 1.034], [0.0, 1.412, 3.101], [1.998, 2.825, 3.101], [1.998, 4.238, 1.034], [0.0, 0.0, 5.169], [0.0, 1.412, 7.237], [1.998, 2.825, 7.237], [1.998, 4.238, 5.169], [0.0, 5.65, 1.034], [0.0, 7.062, 3.101], [1.998, 8.475, 3.101], [1.998, 9.888, 1.034], [0.0, 5.65, 5.169], [0.0, 7.062, 7.237], [1.998, 8.475, 7.237], [1.998, 9.888, 5.169], [3.995, 0.0, 1.034], [3.995, 1.412, 3.101], [5.993, 2.825, 3.101], [5.993, 4.238, 1.034], [3.995, 0.0, 5.169], [3.995, 1.412, 7.237], [5.993, 2.825, 7.237], [5.993, 4.238, 5.169], [3.995, 5.65, 1.034], [3.995, 7.062, 3.101], [5.993, 8.475, 3.101], [5.993, 9.888, 1.034], [3.995, 5.65, 5.169], [3.995, 7.062, 7.237], [5.993, 8.475, 7.237], [5.993, 9.888, 5.169]]}, "structure_after_relaxing": {"cell_A": [[7.99, 0.0, 0.0], [0.0, 11.3, 0.0], [0.0, 0.0, 8.327]], "symbols": ["Mg", "S", "Mg", "S", "Mg", "Se", "Mg", "S", "Mg", "S", "Mg", "S", "Mg", "Se", "Mg", "Se", "Mg", "S", "Mg", "S", "Mg", "S", "Mg", "Se", "Mg", "S", "Mg", "Se", "Mg", "Se", "Mg", "Se"], "positions_A": [[0.062, 0.031, 1.107], [0.026, 1.431, 3.103], [2.0, 2.855, 3.122], [2.007, 4.195, 1.076], [0.003, 0.094, 5.141], [0.031, 1.431, 7.307], [2.055, 2.961, 7.286], [2.009, 4.2, 5.168], [-0.0, 5.573, 1.105], [0.025, 6.998, 3.1], [2.0, 8.449, 3.055], [2.013, 9.889, 1.074], [0.059, 5.648, 5.144], [0.02, 6.986, 7.31], [1.997, 8.564, 7.353], [2.017, 9.876, 5.172], [3.934, 0.089, 1.044], [3.968, 1.424, 3.1], [5.99, 2.769, 3.061], [5.983, 4.188, 1.076], [3.992, 0.163, 5.203], [3.965, 1.439, 7.309], [5.936, 2.86, 7.352], [5.98, 4.186, 5.173], [3.995, 5.591, 1.104], [3.969, 7.006, 3.092], [5.991, 8.361, 3.121], [5.978, 9.887, 1.082], [3.934, 5.677, 5.132], [3.975, 6.991, 7.308], [5.994, 8.506, 7.287], [5.974, 9.885, 5.163]]}}, "second_layer": {"material": "GaAs0.5625P0.4375", "cell": "one special quasirandom structure of 32 atoms", "unstrained_a_by_Vegards_law_A": 5.557, "mean_strain_in_plane_percent": 1.67, "strain_along_growth_axis_percent": -0.85, "mean_tensile_stress_in_plane_GPa": 3.0, "mean_bond_lengths_A": {"Ga–As": 2.457, "Ga–P": 2.389}, "band_gap_eV": {"HSE06": 1.635, "HSE06 with spin–orbit coupling": 1.595}, "HSE06_valleys_above_conduction_edge_eV": {"Γ": [0.0], "L": [0.09, 0.09, 0.33, 0.33], "X": [0.38, 0.38, 0.34], "Δ": [0.34, 0.34, 0.36]}, "splitting_of_top_two_valence_bands_from_its_parents_under_this_strain_eV": 0.142, "small_cells_own_highest_level_above_the_valence_edge_eV": 0.008, "structure_before_relaxing": {"cell_A": [[7.99, 0.0, 0.0], [0.0, 11.3, 0.0], [0.0, 0.0, 7.781]], "symbols": ["Ga", "As", "Ga", "As", "Ga", "P", "Ga", "As", "Ga", "As", "Ga", "As", "Ga", "P", "Ga", "P", "Ga", "As", "Ga", "As", "Ga", "As", "Ga", "P", "Ga", "As", "Ga", "P", "Ga", "P", "Ga", "P"], "positions_A": [[0.0, 0.0, 0.973], [0.0, 1.412, 2.918], [1.998, 2.825, 2.918], [1.998, 4.238, 0.973], [0.0, 0.0, 4.863], [0.0, 1.412, 6.808], [1.998, 2.825, 6.808], [1.998, 4.238, 4.863], [0.0, 5.65, 0.973], [0.0, 7.062, 2.918], [1.998, 8.475, 2.918], [1.998, 9.888, 0.973], [0.0, 5.65, 4.863], [0.0, 7.062, 6.808], [1.998, 8.475, 6.808], [1.998, 9.888, 4.863], [3.995, 0.0, 0.973], [3.995, 1.412, 2.918], [5.993, 2.825, 2.918], [5.993, 4.238, 0.973], [3.995, 0.0, 4.863], [3.995, 1.412, 6.808], [5.993, 2.825, 6.808], [5.993, 4.238, 4.863], [3.995, 5.65, 0.973], [3.995, 7.062, 2.918], [5.993, 8.475, 2.918], [5.993, 9.888, 0.973], [3.995, 5.65, 4.863], [3.995, 7.062, 6.808], [5.993, 8.475, 6.808], [5.993, 9.888, 4.863]]}, "structure_after_relaxing": {"cell_A": [[7.99, 0.0, 0.0], [0.0, 11.3, 0.0], [0.0, 0.0, 7.792]], "symbols": ["Ga", "As", "Ga", "As", "Ga", "P", "Ga", "As", "Ga", "As", "Ga", "As", "Ga", "P", "Ga", "P", "Ga", "As", "Ga", "As", "Ga", "As", "Ga", "P", "Ga", "As", "Ga", "P", "Ga", "P", "Ga", "P"], "positions_A": [[-0.053, -0.011, 0.924], [-0.015, 1.397, 2.935], [1.996, 2.815, 2.923], [1.989, 4.258, 0.95], [-0.002, -0.057, 4.918], [-0.017, 1.392, 6.802], [1.949, 2.756, 6.814], [1.99, 4.259, 4.892], [-0.002, 5.702, 0.926], [-0.015, 7.096, 2.936], [1.992, 8.502, 2.974], [1.992, 9.886, 0.954], [-0.052, 5.655, 4.916], [-0.014, 7.096, 6.802], [1.998, 8.423, 6.769], [1.991, 9.883, 4.894], [4.049, -0.045, 0.965], [4.011, 1.399, 2.938], [5.996, 2.863, 2.975], [6.001, 4.258, 0.953], [3.996, -0.092, 4.88], [4.009, 1.401, 6.803], [6.038, 2.804, 6.769], [6.002, 4.257, 4.895], [3.997, 5.69, 0.919], [4.011, 7.093, 2.936], [6.0, 8.55, 2.923], [6.0, 9.883, 0.951], [4.048, 5.643, 4.923], [4.009, 7.094, 6.802], [5.992, 8.467, 6.814], [5.999, 9.884, 4.891]]}}, "superlattice_before_relaxing": {"cell_A": [[7.99, 0.0, 0.0], [0.0, 11.3, 0.0], [0.0, 0.0, 32.237]], "symbols": ["Mg", "S", "Mg", "S", "Mg", "Se", "Mg", "S", "Mg", "S", "Mg", "S", "Mg", "Se", "Mg", "Se", "Mg", "S", "Mg", "S", "Mg", "S", "Mg", "Se", "Mg", "S", "Mg", "Se", "Mg", "Se", "Mg", "Se", "Mg", "S", "Mg", "S", "Mg", "Se", "Mg", "S", "Mg", "S", "Mg", "S", "Mg", "Se", "Mg", "Se", "Mg", "S", "Mg", "S", "Mg", "S", "Mg", "Se", "Mg", "S", "Mg", "Se", "Mg", "Se", "Mg", "Se", "Ga", "As", "Ga", "As", "Ga", "P", "Ga", "As", "Ga", "As", "Ga", "As", "Ga", "P", "Ga", "P", "Ga", "As", "Ga", "As", "Ga", "As", "Ga", "P", "Ga", "As", "Ga", "P", "Ga", "P", "Ga", "P", "Ga", "As", "Ga", "As", "Ga", "P", "Ga", "As", "Ga", "As", "Ga", "As", "Ga", "P", "Ga", "P", "Ga", "As", "Ga", "As", "Ga", "As", "Ga", "P", "Ga", "As", "Ga", "P", "Ga", "P", "Ga", "P"], "positions_A": [[0.062, 0.031, 1.107], [0.026, 1.431, 3.103], [2.0, 2.855, 3.122], [2.007, 4.195, 1.076], [0.003, 0.094, 5.141], [0.031, 1.431, 7.307], [2.055, 2.961, 7.286], [2.009, 4.2, 5.168], [7.99, 5.573, 1.105], [0.025, 6.998, 3.1], [2.0, 8.449, 3.055], [2.013, 9.889, 1.074], [0.059, 5.648, 5.144], [0.02, 6.986, 7.31], [1.997, 8.564, 7.353], [2.017, 9.876, 5.172], [3.934, 0.089, 1.044], [3.968, 1.424, 3.1], [5.99, 2.769, 3.061], [5.983, 4.188, 1.076], [3.992, 0.163, 5.203], [3.965, 1.439, 7.309], [5.936, 2.86, 7.352], [5.98, 4.186, 5.173], [3.995, 5.591, 1.104], [3.969, 7.006, 3.092], [5.991, 8.361, 3.121], [5.978, 9.887, 1.082], [3.934, 5.677, 5.132], [3.975, 6.991, 7.308], [5.994, 8.506, 7.287], [5.974, 9.885, 5.163], [0.062, 0.031, 9.434], [0.026, 1.431, 11.43], [2.0, 2.855, 11.449], [2.007, 4.195, 9.403], [0.003, 0.094, 13.468], [0.031, 1.431, 15.634], [2.055, 2.961, 15.613], [2.009, 4.2, 13.495], [7.99, 5.573, 9.431], [0.025, 6.998, 11.427], [2.0, 8.449, 11.382], [2.013, 9.889, 9.401], [0.059, 5.648, 13.47], [0.02, 6.986, 15.637], [1.997, 8.564, 15.68], [2.017, 9.876, 13.499], [3.934, 0.089, 9.37], [3.968, 1.424, 11.427], [5.99, 2.769, 11.388], [5.983, 4.188, 9.403], [3.992, 0.163, 13.53], [3.965, 1.439, 15.635], [5.936, 2.86, 15.679], [5.98, 4.186, 13.5], [3.995, 5.591, 9.431], [3.969, 7.006, 11.419], [5.991, 8.361, 11.448], [5.978, 9.887, 9.409], [3.934, 5.677, 13.459], [3.975, 6.991, 15.634], [5.994, 8.506, 15.614], [5.974, 9.885, 13.49], [7.937, 11.289, 17.577], [7.975, 1.397, 19.589], [1.996, 2.815, 19.577], [1.989, 4.258, 17.604], [7.988, 11.243, 21.572], [7.974, 1.392, 23.455], [1.949, 2.756, 23.468], [1.99, 4.259, 21.546], [7.988, 5.702, 17.58], [7.975, 7.096, 19.59], [1.992, 8.502, 19.628], [1.992, 9.886, 17.607], [7.939, 5.655, 21.57], [7.976, 7.096, 23.455], [1.998, 8.423, 23.423], [1.991, 9.883, 21.548], [4.049, 11.255, 17.619], [4.011, 1.399, 19.591], [5.996, 2.863, 19.628], [6.001, 4.258, 17.607], [3.996, 11.208, 21.534], [4.009, 1.401, 23.457], [6.038, 2.804, 23.422], [6.002, 4.257, 21.549], [3.997, 5.69, 17.573], [4.011, 7.093, 19.59], [6.0, 8.55, 19.577], [6.0, 9.883, 17.605], [4.048, 5.643, 21.577], [4.009, 7.094, 23.455], [5.992, 8.467, 23.468], [5.999, 9.884, 21.545], [7.937, 11.289, 25.369], [7.975, 1.397, 27.381], [1.996, 2.815, 27.368], [1.989, 4.258, 25.395], [7.988, 11.243, 29.364], [7.974, 1.392, 31.247], [1.949, 2.756, 31.26], [1.99, 4.259, 29.337], [7.988, 5.702, 25.372], [7.975, 7.096, 27.382], [1.992, 8.502, 27.419], [1.992, 9.886, 25.399], [7.939, 5.655, 29.362], [7.976, 7.096, 31.247], [1.998, 8.423, 31.214], [1.991, 9.883, 29.339], [4.049, 11.255, 25.411], [4.011, 1.399, 27.383], [5.996, 2.863, 27.42], [6.001, 4.258, 25.398], [3.996, 11.208, 29.326], [4.009, 1.401, 31.248], [6.038, 2.804, 31.214], [6.002, 4.257, 29.34], [3.997, 5.69, 25.365], [4.011, 7.093, 27.381], [6.0, 8.55, 27.369], [6.0, 9.883, 25.396], [4.048, 5.643, 29.368], [4.009, 7.094, 31.247], [5.992, 8.467, 31.259], [5.999, 9.884, 29.336]]}, "superlattice_after_relaxing": {"cell_A": [[7.99, 0.0, 0.0], [0.0, 11.3, 0.0], [0.0, 0.0, 32.237]], "symbols": ["Mg", "S", "Mg", "S", "Mg", "Se", "Mg", "S", "Mg", "S", "Mg", "S", "Mg", "Se", "Mg", "Se", "Mg", "S", "Mg", "S", "Mg", "S", "Mg", "Se", "Mg", "S", "Mg", "Se", "Mg", "Se", "Mg", "Se", "Mg", "S", "Mg", "S", "Mg", "Se", "Mg", "S", "Mg", "S", "Mg", "S", "Mg", "Se", "Mg", "Se", "Mg", "S", "Mg", "S", "Mg", "S", "Mg", "Se", "Mg", "S", "Mg", "Se", "Mg", "Se", "Mg", "Se", "Ga", "As", "Ga", "As", "Ga", "P", "Ga", "As", "Ga", "As", "Ga", "As", "Ga", "P", "Ga", "P", "Ga", "As", "Ga", "As", "Ga", "As", "Ga", "P", "Ga", "As", "Ga", "P", "Ga", "P", "Ga", "P", "Ga", "As", "Ga", "As", "Ga", "P", "Ga", "As", "Ga", "As", "Ga", "As", "Ga", "P", "Ga", "P", "Ga", "As", "Ga", "As", "Ga", "As", "Ga", "P", "Ga", "As", "Ga", "P", "Ga", "P", "Ga", "P"], "positions_A": [[0.069, -0.037, 1.046], [0.025, 1.317, 3.071], [1.998, 2.74, 3.079], [1.986, 4.128, 1.039], [0.004, -0.029, 5.095], [0.023, 1.292, 7.269], [2.052, 2.806, 7.247], [2.008, 4.058, 5.139], [7.994, 5.585, 1.022], [0.025, 6.864, 3.106], [1.996, 8.291, 3.008], [1.984, 9.724, 1.01], [0.064, 5.504, 5.122], [0.022, 6.856, 7.275], [1.995, 8.433, 7.289], [2.015, 9.748, 5.108], [3.927, -0.096, 1.157], [3.97, 1.317, 3.141], [5.991, 2.662, 2.972], [6.005, 4.135, 0.996], [3.99, 0.031, 5.209], [3.972, 1.309, 7.298], [5.938, 2.737, 7.298], [5.984, 4.049, 5.111], [3.992, 5.561, 1.0], [3.969, 6.863, 3.072], [5.992, 8.21, 3.098], [6.008, 9.743, 1.052], [3.931, 5.527, 5.099], [3.973, 6.857, 7.267], [5.994, 8.367, 7.239], [5.974, 9.758, 5.119], [0.064, -0.108, 9.392], [0.024, 1.306, 11.375], [2.004, 2.72, 11.378], [2.007, 4.066, 9.347], [-0.003, -0.051, 13.396], [0.004, 1.292, 15.583], [2.065, 2.794, 15.519], [2.008, 4.061, 13.42], [7.993, 5.447, 9.394], [0.024, 6.863, 11.386], [2.003, 8.296, 11.288], [2.012, 9.753, 9.332], [0.059, 5.511, 13.426], [-0.008, 6.931, 15.568], [1.995, 8.478, 15.578], [2.012, 9.744, 13.376], [3.929, -0.053, 9.341], [3.971, 1.293, 11.383], [5.987, 2.641, 11.303], [5.984, 4.069, 9.339], [3.997, 0.003, 13.464], [3.99, 1.275, 15.587], [5.925, 2.759, 15.604], [5.982, 4.051, 13.413], [3.994, 5.463, 9.396], [3.973, 6.866, 11.386], [5.989, 8.226, 11.397], [5.978, 9.749, 9.361], [3.937, 5.533, 13.426], [4.003, 6.936, 15.583], [5.995, 8.514, 15.66], [5.977, 9.741, 13.436], [7.95, 11.328, 17.738], [7.976, 1.556, 19.642], [1.998, 2.961, 19.61], [2.006, 4.318, 17.596], [7.989, 11.383, 21.613], [7.976, 1.534, 23.497], [1.95, 2.9, 23.51], [1.988, 4.403, 21.584], [7.993, 5.683, 17.726], [7.974, 7.248, 19.604], [1.996, 8.657, 19.667], [2.003, 10.004, 17.638], [7.938, 5.803, 21.595], [7.976, 7.233, 23.492], [1.997, 8.562, 23.48], [1.988, 10.017, 21.601], [4.032, 11.36, 17.675], [4.01, 1.554, 19.608], [5.992, 3.012, 19.688], [5.984, 4.323, 17.646], [3.995, 11.34, 21.552], [4.008, 1.539, 23.482], [6.039, 2.945, 23.48], [6.002, 4.401, 21.608], [3.992, 5.701, 17.753], [4.009, 7.248, 19.639], [5.991, 8.706, 19.62], [5.985, 10.03, 17.66], [4.047, 5.785, 21.622], [4.009, 7.234, 23.5], [5.993, 8.605, 23.514], [6.001, 10.02, 21.596], [7.939, 11.429, 25.409], [7.974, 1.53, 27.424], [1.998, 2.94, 27.428], [1.99, 4.391, 25.452], [7.99, 11.399, 29.421], [7.985, 1.521, 31.313], [1.961, 2.833, 31.257], [1.994, 4.401, 29.395], [7.989, 5.838, 25.409], [7.974, 7.232, 27.418], [1.992, 8.642, 27.48], [1.991, 10.026, 25.457], [7.945, 5.792, 29.399], [7.986, 7.176, 31.3], [1.997, 8.472, 31.192], [1.992, 10.033, 29.411], [4.049, 11.394, 25.446], [4.013, 1.526, 27.434], [5.994, 2.995, 27.482], [6.0, 4.395, 25.46], [3.996, 11.367, 29.41], [4.003, 1.498, 31.378], [6.032, 2.862, 31.213], [5.998, 4.398, 29.407], [3.996, 5.827, 25.405], [4.012, 7.232, 27.416], [5.999, 8.693, 27.406], [6.002, 10.025, 25.437], [4.043, 5.788, 29.403], [4.0, 7.178, 31.299], [5.994, 8.463, 31.152], [5.999, 10.033, 29.376]]}, "run_times": ["r²SCAN+rVV10 relaxation of a strained layer in VASP, 2 runs (32 atoms): 1,107 to 3,984 s each on 16 vCPUs (AMD EPYC).", "r²SCAN and HSE06 levels of a strained layer in VASP, 2 runs (32 atoms): 1,134 to 1,649 s each on 16 vCPUs (AMD EPYC).", "r²SCAN levels of a strained layer, without and with spin–orbit coupling, in VASP, 2 runs (32 atoms): 413 to 704 s each on 16 vCPUs (AMD EPYC, Intel Xeon).", "r²SCAN relaxation of the superlattice in VASP (128 atoms): 3,586 s on 60 vCPUs (AMD EPYC)."]}